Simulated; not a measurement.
{"formula": "Na2Gd2MgSi4O12F2", "space_group": "P2_1/c", "property": "band gap", "method": {"name": "HSE06, without phonons or spin–orbit coupling", "program": "dft", "known_error": "In our tests on 19 crystals other than halides to which it gave over 6 eV, HSE06 missed the measured gap, mostly an edge of absorption, by 0.65 eV on average, and was usually too narrow."}, "notes": ["HSE06 with spin–orbit coupling isn't set up here for magnets.", "The remaining notes are on the crystal's structure and ground state.", "r²SCAN can choose the wrong magnetic order, or give one to a crystal that really has none."], "caution": "The crystal's structure or ground state is in some doubt; see the notes after the results.", "structure": {"cell": {"a": 5.164, "b": 7.498, "c": 14.364, "beta": 90.23}, "sites": [["Na", "4e", 0.5009, 0.0392, 0.7886], ["Gd", "4e", 0.4855, 0.2291, 0.5428], ["Mg", "2a", 0, 0, 0], ["Si", "4e", 0.0241, 0.7402, 0.814], ["Si", "4e", 0.0373, 0.6291, 0.1148], ["O", "4e", 0.1398, 0.5409, 0.8466], ["O", "4e", 0.1383, 0.238, 0.9463], ["O", "4e", 0.1465, 0.7284, 0.2098], ["O", "4e", 0.1652, 0.6257, 0.3856], ["O", "4e", 0.2856, 0.2426, 0.6865], ["O", "4e", 0.2869, 0.5566, 0.0585], ["F", "4e", 0.3371, 0.5388, 0.5615]], "relaxed_in": "r²SCAN", "starting_structure": "a measured one from the Crystallography Open Database"}, "values": {"band_gap_eV": 6.91, "gap_type": "direct", "valence_top_at": "Γ", "conduction_bottom_at": "Γ", "least_direct_gap_eV": 6.91, "band_gap_with_spin_orbit_eV": null}, "ground_state": {"method": "r²SCAN", "program": "dft", "energy_above_hull_meV_per_atom": 0, "band_gap_eV": 5.18, "magnetic_order": "antiferromagnetic", "kind_of_order_is_decided_in_this_method": false}, "notes_on_the_results": {"notes": ["The remaining notes are on the crystal's structure and ground state.", "The magnetic order is undecided, since the lowest states are too close to rank with confidence."]}, "run_times": {"this_property": ["HSE06 single point with band energies (46 atoms, 18 k-points, bands at 8 k-points, spin-polarised): 2.2 min on 32 vCPUs (AMD EPYC)."]}}